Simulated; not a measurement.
{"formula": "Na2HfSi2O7", "space_group": "P-1", "property": "point defect", "of": {"defect": "N on O's site", "site": ["O", "2i", 0.2196, 0.6139, 0.8348]}, "method": {"name": "DD-RSH-CAM supercell at one k-point, with the atoms held where r²SCAN left them after a search in PBEsol, and corrected for its size", "program": "VASP 6.6.1, with our DFT code for the band gap and the permittivities, and pydefect 0.10.1 for the correction", "known_error": "Four deep acceptors' levels were 0.4 to 1.2 eV deeper than measured."}, "notes": ["Charges from +1 to −1 were calculated, in a supercell of 96 atoms whose images lie 10.6 Å apart. There, at one mean-value k-point, away from Γ, VASP relaxed eleven defect structures with PBEsol, and then, with r²SCAN, the best at each charge that the defect held. A relaxation stops, often at its first step in the second functional, once it is predicted to gain under 4 meV more in the first or 8 meV in the second, and that gain is counted. One that runs out of steps may have up to 50 meV left. The size correction (after Kumagai and Oba) uses a static permittivity of 8.0 to 12.0 by axis. Of three sites it is on the one that is lowest at a charge of −1, by 0.68 and 0.97 eV in PBEsol. Its other charges were started only there, and on another site its levels may differ. Of the seven sites that O has, only three were calculated.", "VASP then ran DD-RSH-CAM on three of the defect's structures and on the perfect cell, with the atoms held. Those are the states that were stable in r²SCAN or might become so, and the hybrid hasn't tested any other charge. The valence-band top is the perfect cell's highest level, moved by r²SCAN's step from its k-point to the true top, and the gap of 8.8 eV is DD-RSH-CAM's by our DFT code. These values leave out spin–orbit coupling, which hardly changes the ground state's gap. DD-RSH-CAM's share of exact exchange falls from 100% at short range to 35% at long range, which is the inverse of the crystal's electronic permittivity, and is half way between at 0.3 Å. Where a band edge is made of d levels whose shell isn't full, DD-RSH-CAM's gap can be far too wide: by 1 to 3 eV in the monoxides from MnO to NiO (Liu et al., 2020, J. Phys.: Condens. Matter 32, 015502). In our tests it is 0.7 eV too wide in TiO₂, whose shell is empty, and in LiCoO₂, whose cobalt has no moment, it is 6.5 eV where HSE06 gives 4.2.", "Only the nearest neighbours are listed, so longer bonds may be left out.", "The remaining notes are on the crystal's structure and ground state.", "The gap in r²SCAN is typically 20 to 30% too narrow, by our tests."], "caution": "Some of these results are doubtful; see the notes after them.", "values": {"host_band_gap_eV": 8.79, "stable_charges": null, "transition_levels": [{"charges": "+1/0", "above_valence_band_eV": null, "below_conduction_band_eV": null}, {"charges": "0/-1", "above_valence_band_eV": 4.1, "below_conduction_band_eV": 4.69}]}, "structure": {"cell": {"a": 5.43, "b": 6.558, "c": 8.839, "alpha": 70.98, "beta": 87.72, "gamma": 86.04}, "sites": [["Na", "2i", 0.2399, 0.3875, 0.1057], ["Na", "2i", 0.2604, 0.1539, 0.5072], ["Hf", "2i", 0.2783, 0.7925, 0.2725], ["Si", "2i", 0.1867, 0.5606, 0.6643], ["Si", "2i", 0.2737, 0.8516, 0.8549], ["O", "2i", 0.0363, 0.0092, 0.7863], ["O", "2i", 0.0978, 0.5062, 0.326], ["O", "2i", 0.2196, 0.6139, 0.8348], ["O", "2i", 0.2167, 0.7804, 0.5138], ["O", "2i", 0.3218, 0.7849, 0.0438], ["O", "2i", 0.3879, 0.3713, 0.6627], ["O", "2i", 0.4738, 0.0701, 0.2463]], "relaxed_in": "r²SCAN", "starting_structure": "a calculated one from the Materials Cloud three-dimensional crystals database, as copied in the data set Massive Atomic Diversity"}, "ground_state": {"method": "r²SCAN", "program": "our DFT code", "energy_above_hull_meV_per_atom": 0, "magnetic_order": "none"}, "notes_on_the_results": {"notes": ["The study in r²SCAN has these doubts. At a charge of +1, but for the move of the valence-band top to HSE06's, holes are bound hardly more deeply than in the perfect crystal, if at all, and may lie on the host. So that charge isn't counted. Whether a charge more positive than 0 is stable isn't known, since that turns on an energy that this method can't give. The hybrid ran only on its structures, so a level beside a charge of +1 isn't settled here either.", "As the Fermi level rises through the gap, the defect's charge seems to go from +1 to 0, then −1. (+1/0) isn't settled, and came out 0.71 eV above the valence-band top and 8.08 eV below the conduction-band bottom. (0/−1) lies 4.10 eV above the valence-band top and 4.69 eV below the conduction-band bottom.", "Counting from the valence-band top, the study from r²SCAN's energies, in HSE06's gap of 6.5 eV, has (+1/0) at 0.34 eV; (0/−1) at 2.37 eV. That puts (+1/0) 6.14 eV and (0/−1) 4.11 eV below HSE06's conduction-band bottom. Not all of that study's levels are settled.", "At a charge of −1, it has 2 Si at 1.67 Å and 2 Na at 2.30 to 2.46 Å, where O had 2 Si at 1.67 Å and 2 Na at 2.37 to 2.53 Å. At a charge of 0, with one unpaired electron and 79% of the atoms' spin on one N, it has 2 Si at 1.74 Å and 2 Na at 2.39 to 2.50 Å, where O had 2 Si at 1.67 Å and 2 Na at 2.37 to 2.53 Å. At a charge of +1, it has 2 Si at 1.73 Å and 2 Na at 2.45 to 2.53 Å, where O had 2 Si at 1.67 Å and 2 Na at 2.37 to 2.53 Å.", "At a charge of +1, DD-RSH-CAM leaves a force of 2.8 eV/Å, net of any in the perfect cell, on an atom, so that state might gain up to some tenths of an eV by relaxing."]}, "run_times": {"this_property": ["Our DFT code, r²SCAN DFPT permittivity and Born charges with their ground state (24 atoms, 45 k-points, further k-points of its own for the field's response): 23 s on 16 vCPUs (AMD EPYC).", "Our DFT code, RPA@r²SCAN dielectric matrix at one q-point with its ground state (24 atoms, 2 k-points, 1,238 empty bands, 150 eV screening cutoff): 56 s on 16 vCPUs (Intel Xeon).", "Our DFT code, DD-RSH-CAM single point (24 atoms, 18 k-points): 1.9 min on 16 vCPUs (Intel Xeon).", "Our DFT code, r²SCAN single point (24 atoms, 45 k-points): 7 s on 16 vCPUs (AMD EPYC).", "Our DFT code, HSE06 single point (24 atoms, 18 k-points): 53 s on 16 vCPUs (AMD EPYC).", "Our DFT code, r²SCAN single point with band energies (24 atoms, 72 k-points, bands at 4 k-points): 9 s on 16 vCPUs (AMD EPYC).", "Our DFT code, r²SCAN DFPT Γ-point phonons, permittivity and Born charges with their ground state (24 atoms, 45 k-points, further k-points of its own for the field's response): 70 s on 16 vCPUs (AMD EPYC).", "pydefect, finite-size charge corrections, 12 runs: 2 to 3 s each on 4 vCPUs (AMD EPYC), summing to 26 s.", "Its runs, timed or not, include those on the perfect crystal, and the semilocal search for the defect's structures."]}}